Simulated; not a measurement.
{"formula": "La3CuGeSe7", "space_group": "P6_3", "property": "relaxed structure and ground state", "method": {"name": "HSEsol", "program": "dft", "in_general": "The crystal is relaxed with density functional theory in a plane-wave PAW code, using HSEsol, a hybrid of PBEsol with a quarter of exact exchange at short range, with spin. DFT starts from a learned potential's guess (PET-MAD or PET-OMat) where that lies near the starting structure, and from the starting structure too where the guess goes far. A few collinear magnetic orders are tried wherever a moment survives, and the relaxation keeps the starting symmetry unless such an order lowers it. All this is at 0 K, for perfectly ordered crystals, without zero-point energy, spin–orbit coupling, a Hubbard U or long-range dispersion forces. Here r²SCAN relaxes each crystal first and searches its magnetic orders. HSEsol then relaxes it again on a coarser k-mesh, and its energy is corrected to the usual mesh by the change that r²SCAN shows between the two. In HSE06, where we tested it, that leaves an error of about 2 meV per atom in an insulator, and up to 20 in a metal. Where both functionals give a crystal no moments and a gap of over 0.15 eV, and r²SCAN shows that the coarser mesh displaces its structure, that is corrected in the same way.", "caveats": ["HSEsol keeps HSE06's screening length, which HSE06's authors chose partly by its agreement with 13 solids' measured band gaps, and this crystal may have been among them."]}, "structure": {"cell": {"a": 10.66, "c": 6.084}, "sites": [["La", "6c", 0.128, 0.3555, 0], ["Cu", "2a", 0, 0, 0.0241], ["Ge", "2b", "1/3", "2/3", 0.4159], ["Se", "2b", "1/3", "2/3", 0.7955], ["Se", "6c", 0.0911, 0.2533, 0.5134], ["Se", "6c", 0.1018, 0.5821, 0.2626]], "relaxed_in": "HSEsol", "starting_structure": "a measured one from the Crystallography Open Database", "before_relaxation": {"space_group": "P6_3", "cell": {"a": 10.725, "c": 6.133}, "sites": [["La", "6c", 0.1296, 0.3563, 0], ["Cu", "2a", 0, 0, 0.0308], ["Ge", "2b", "1/3", "2/3", 0.4151], ["Se", "2b", "1/3", "2/3", 0.794], ["Se", "6c", 0.0925, 0.2543, 0.5158], ["Se", "6c", 0.1014, 0.5807, 0.2646]]}}, "values": {"volume_Å3_per_atom": 24.95, "density_g_per_cm3": 6.13, "formation_energy_eV_per_atom": -1.637, "band_gap_eV": 2.14, "least_direct_gap_eV": 2.22, "magnetic_order": "none"}, "measured": ["Measured at an unlisted temperature: a = 10.725 Å and c = 6.133 Å (Journal of Alloys and Compounds 335, 5, 2002; COD 1531982). The relaxed volume is 2.0% smaller. In the measured cell, the relaxed fractional coordinates put every atom within 0.04 Å of its measured place."], "notes_on_the_results": {"notes": ["Relaxed La₃CuGeSe₇: space group P6_3, 24 atoms in the primitive cell, 24.95 Å³ per atom, 6.13 g/cm³", "Neighbours: La has 8 Se at 2.97 to 3.27 Å and 1 Cu at 3.33 Å. Cu has 3 Se at 2.37 Å, 2 Cu at 3.04 Å and 3 La at 3.33 Å [CuSe₃ trigonal plane]. Ge has 4 Se (1 at 2.31 and 3 at 2.36 Å) [GeSe₄ tetrahedron, angles 105 to 113°]. Se1 has 1 Ge at 2.31 Å and 3 La at 3.18 Å. Se2 has 1 Cu at 2.37 Å and 4 La (2 at 2.97, 1 at 3.11 and 1 at 3.27 Å). Se3 has 1 Ge at 2.36 Å and 3 La (1 at 3.02, 1 at 3.12 and 1 at 3.19 Å). The shortest La–Ge distance is 3.86 Å.", "Formation energy: −1.637 eV per atom, from double hcp La (space group P6_3/mmc), fcc Cu (space group Fm-3m), Ge (space group Fd-3m) and trigonal Se (space group P3_121).", "Magnetism: no moments.", "r²SCAN had relaxed the crystal to 25.97 Å³ per atom.", "Band gap (HSEsol): 2.14 eV, indirect, from a point near k = (0, 0, 0.14) to a point near k = (0, 0, 0.33). At their nearest, the two edges' k-points lie 0.20 Å⁻¹ apart. The least direct gap is 2.22 eV, at a point near k = (0, 0, 0.33). On this structure r²SCAN's gap is 1.60 eV, and its least direct gap is 1.65 eV. Here k is in the reciprocal axes of the conventional cell."]}, "run_times": {"this_calculation": ["The learned potential PET-MAD, first guess at the structure, which DFT may not use (24 atoms): 16 s on 4 vCPUs (Intel Xeon).", "r²SCAN single point (24 atoms, 36 k-points, spin-polarised): 29 s on 16 vCPUs (Intel Xeon Platinum 8259CL).", "r²SCAN single point, 3 runs (24 atoms): from 22 s (12 k-points) to 51 s (96 k-points) on 4 vCPUs, summing to 2.0 min.", "r²SCAN relaxation (24 atoms, 36 k-points, 5 steps): 17 s on 16 vCPUs (AMD EPYC 9R45).", "HSEsol relaxation (24 atoms, 12 k-points, 7 steps): 15 min on 16 vCPUs (Intel Xeon 6975P-C).", "r²SCAN single point with band energies, 2 runs (24 atoms, 36 k-points): 2.5 min (bands at 18 k-points) and 2.6 min (bands at 38 k-points) on 4 vCPUs (Intel Xeon).", "HSEsol single point with band energies (24 atoms, 36 k-points, bands at 4 k-points): 5.9 min on 32 vCPUs (AMD EPYC).", "Together these used 7.8 vCPU-hours."]}}